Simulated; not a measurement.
{"formula": "ZnCo2O4", "space_group": "Fd-3m", "property": "relaxed structure and ground state", "method": {"name": "vdW-DF2", "program": "VASP 6.6.1", "in_general": "The crystal is relaxed with density functional theory in VASP, a plane-wave PAW code, using vdW-DF2, a nonlocal van der Waals functional, with spin. DFT starts from a learned potential's guess (PET-MAD or PET-OMat) where that lies near the starting structure, and from the starting structure too where the guess goes far. A few collinear magnetic orders are tried wherever a moment survives, and the relaxation keeps the starting symmetry unless such an order lowers it. All this is at 0 K, for perfectly ordered crystals, without zero-point energy, spin–orbit coupling or a Hubbard U. VASP gives the energies, forces and stresses, and our own optimiser moves the atoms and the cell, with the stress corrected for the finite cutoff."}, "structure": {"origin_choice": 2, "cell": {"a": 8.325}, "sites": [["Zn", "8a", 0.125, 0.125, 0.125], ["Co", "16d", 0.5, 0.5, 0.5], ["O", "32e", 0.2644, 0.2644, 0.2644]], "relaxed_in": "vdW-DF2", "starting_structure": "a calculated one from the Materials Project", "before_relaxation": {"space_group": "Fd-3m", "origin_choice": 2, "cell": {"a": 8.067}, "sites": [["Zn", "8a", 0.125, 0.125, 0.125], ["Co", "16d", 0.5, 0.5, 0.5], ["O", "32e", 0.2641, 0.2641, 0.2641]]}}, "values": {"volume_Å3_per_atom": 10.3, "density_g_per_cm3": 5.69, "formation_energy_eV_per_atom": -1.52, "band_gap_eV": 0.93, "least_direct_gap_eV": 0.93, "magnetic_order": "none"}, "notes_on_the_results": {"notes": ["Relaxed ZnCo₂O₄: space group Fd-3m, 14 atoms in the primitive cell, 10.30 Å³ per atom, 5.69 g/cm³", "Neighbours: Zn has 4 O at 2.01 Å [ZnO₄ tetrahedron]. Co has 6 O at 1.97 Å [CoO₆ octahedron, angles 83 to 97°]. O has 3 Co at 1.97 Å and 1 Zn at 2.01 Å. The shortest Co–Co distance is 2.94 Å, Zn–Co 3.45 Å and Zn–Zn 3.61 Å.", "Formation energy: −1.520 eV per atom, from hcp Zn (space group P6_3/mmc), ferromagnetic hcp Co (space group P6_3/mmc) and O₂ molecules.", "Magnetism: no moments. No lower state came from starting with parallel or opposed spins.", "Band gap (vdW-DF2): 0.93 eV, direct, at a point near k = (0.89, 0, 0). Here k is in the reciprocal axes of the conventional cell."]}, "run_times": {"this_calculation": ["VASP, vdW-DF2 single point, 6 runs (14 atoms): from 29 s (3×3×3 k-mesh, light settings) to 52 min (5×5×5 k-mesh, spin-polarised, light settings) on 16 vCPUs, summing to 1.7 h.", "VASP, vdW-DF2 single point, 2 runs (28 atoms, 54 k-points, spin-polarised, light settings): 7.5 to 61 min each on 32 vCPUs (AMD EPYC).", "The learned potential PET-OMat, finite-difference Hessian to precondition DFT's relaxation (14 atoms): 16 s on 4 vCPUs (AMD EPYC).", "VASP, vdW-DF2 relaxation (14 atoms, 3×3×3 k-mesh, 3 steps): 88 s on 16 vCPUs (Intel Xeon).", "VASP, vdW-DF2 single point with band energies (14 atoms, 5×5×5 k-mesh, bands at 66 k-points): 2.5 min on 16 vCPUs (Intel Xeon).", "Together these used 65 vCPU-hours."]}}